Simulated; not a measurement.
{"formula": "Bi2CdZrO6", "space_group": "R3", "property": "effective masses", "method": {"name": "r²SCAN without spin–orbit coupling or phonons, as the bare bands' conductivity masses, averaged over each edge's carriers at 300 K", "program": "The DFT code and BoltzTraP2 26.3.1", "known_error": "Without spin–orbit coupling, masses in compounds of Tl, Pb, Bi, Po or At can be far off, and in our tests on two lead chalcogenides were about four times the measured ones or more."}, "notes": ["A carrier's mass is the harmonic mean over directions.", "The distance to the next band is the least at one k-point, among the states within 0.1 eV of the edge.", "Spin–orbit coupling on its heavy atoms can change the masses markedly.", "Coordinates of k are in the reciprocal axes of the conventional cell.", "The remaining notes are on the crystal's structure and ground state.", "With spin–orbit coupling a gap in r²SCAN is usually too narrow, so it needn't be nearer the real one than the gap without."], "caution": "Some of these results are doubtful; see the notes after them.", "values": {"electron_mass_mₑ": 0.87, "electron_masses_by_direction_mₑ": {"in the ab plane": 1.0, "along c": 0.65}, "electron_density_of_states_mass_mₑ": 2.0, "effective_density_of_conduction_states_at_300_K_per_cm3": 6.9e+19, "conduction_bottom_at": "zone-boundary point k = (0, 0.5, 1)", "distance_to_the_next_conduction_band_eV": 0.74, "hole_mass_mₑ": 2.8, "hole_masses_by_direction_mₑ": {"in the ab plane": 2.0, "along c": 16}, "hole_density_of_states_mass_mₑ": 15, "effective_density_of_valence_states_at_300_K_per_cm3": 1.5e+21, "valence_top_at": "near k = (0.36, −0.19, 1.49)", "distance_to_the_next_valence_band_eV": 0.04}, "structure": {"cell": {"a": 5.904, "c": 14.756}, "sites": [["Bi", "3a", 0, 0, 0], ["Bi", "3a", 0, 0, 0.5001], ["Cd", "3a", 0, 0, 0.2212], ["Zr", "3a", 0, 0, 0.7129], ["O", "9b", 0.0846, 0.7361, 0.77], ["O", "9b", 0.085, 0.3874, 0.2742]], "relaxed_in": "r²SCAN", "starting_structure": "a calculated one from the Alexandria database"}, "ground_state": {"method": "r²SCAN", "program": "dft", "energy_above_hull_meV_per_atom": 48, "magnetic_order": "none"}, "notes_on_the_results": {"notes": ["The valence band comes within 0.02 eV of its top at a point near k = (0.26, 0.07, 1.11) too.", "HSE06 puts the valence top near k = (0.2, 0.2, 1.5), so the holes' masses may differ from these.", "The remaining notes are on the crystal's structure and ground state.", "Without spin–orbit coupling, a wide gap in r²SCAN of an oxide of Bi is typically within about 10% of the measured edge of absorption."]}, "run_times": {"this_property": ["r²SCAN single point with band energies, 3 runs (10 atoms, 4×4×4 k-mesh): from 10 s (bands at 1 k-point) to 30 s (bands at 66 k-points) on 4 vCPUs (Intel Xeon), summing to 57 s.", "r²SCAN single point with band energies, 4 runs (10 atoms, 4×4×4 k-mesh): from 14 s (bands at 286 k-points) to 32 s (bands at 320 k-points) on 16 vCPUs (Intel Xeon), summing to 77 s.", "BoltzTraP2, band interpolation and Boltzmann transport (10 atoms, 3 bands, 638 irreducible k-points): 41 s on 4 vCPUs (AMD EPYC).", "Together these used 27 vCPU-minutes."]}}